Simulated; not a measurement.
{"formula": "CoSO4·H2O", "space_group": "C2/c", "property": "dielectric response", "method": {"name": "r²SCAN+U (U = 2.3 eV on Co) finite displacements for the vibrations and the Born charges, by forces and Berry phases, and HSE06 perturbation theory for the electronic permittivity, at 0 K, in its magnetic order", "program": "dft", "known_error": "In our tests of this method on magnetic insulators in which HSE06 gave a value, most of them with a U, the electronic permittivity was typically 5% from the measured one (12 crystals, whose mean errors reached 10%), and the static one typically 7% (15, many measured at room temperature, whose mean errors reached 21%), but no tested crystal was molecular or hydrogen-bonded."}, "notes": ["Perturbation theory here doesn't take r²SCAN with spin, so the electronic permittivity is HSE06's, on the same structure.", "Harmonic stretches of bonds to H lie several per cent above the real ones.", "Any group that turns in the real crystal, and would add to the static permittivity, is held here in one orientation.", "The indices and the reflectance, at normal incidence, hold well below the gap and above the vibrations, and the polarisability is by Clausius and Mossotti's relation. A single permittivity is a mean over directions, and the single index and the reflectance follow from the mean electronic permittivity. The principal indices are listed lowest first, and the birefringence is their spread.", "Tensors have x along a and y in the plane of a and b, and a Born tensor is that of the atom at its site's listed position, with a row for each direction of the field. An element's sites are numbered in the structure's order.", "The listed frequencies are harmonic, at Γ and transverse, with each degenerate set given once. Stability away from Γ wasn't calculated.", "The remaining notes are on the crystal's structure and ground state.", "In our tests on oxides, the gap in r²SCAN with a U missed measured ones by 0.5 eV on average, and was about as often too wide as too narrow.", "r²SCAN+U can choose the wrong magnetic order, or give one to a crystal that really has none."], "values": {"static_permittivity": 6.77, "electronic_permittivity": 2.68, "ionic_permittivity": 4.08, "refractive_index": 1.64, "principal_refractive_indices": [1.601, 1.631, 1.681], "birefringence": 0.079, "reflectance_below_the_gap": 0.058, "electronic_polarisability_Å3_per_formula_unit": 7.6, "static_permittivity_tensor": [[8.56, 0, 0.58], [0, 5.46, 0], [0.58, 0, 6.28]], "electronic_permittivity_tensor": [[2.79, 0, -0.09], [0, 2.66, 0], [-0.09, 0, 2.6]], "born_charges_e": [{"site": "Co", "mean": 2.36, "tensor": [[2.26, -0.34, 0.01], [-0.36, 2.45, -0.17], [-0.36, -0.13, 2.36]]}, {"site": "H", "mean": 0.67, "tensor": [[1.16, -0.3, -0.17], [-0.23, 0.45, 0.07], [-0.09, 0.02, 0.4]]}, {"site": "S", "mean": 3.79, "tensor": [[3.91, 0, -0.54], [0, 3.73, 0], [0.24, 0, 3.73]]}, {"site": "O1", "mean": -1.19, "tensor": [[-1.52, 0, -0.03], [0, -0.85, 0], [-0.16, 0, -1.18]]}, {"site": "O2", "mean": -1.53, "tensor": [[-1.63, 0.53, 0.73], [0.49, -1.41, -0.56], [0.57, -0.53, -1.56]]}, {"site": "O3", "mean": -1.62, "tensor": [[-1.86, 0.53, -0.28], [0.44, -1.71, 0.58], [-0.34, 0.58, -1.3]]}], "infrared_active_frequencies_cm-1": [108, 109, 164, 173, 183, 217, 223, 281, 287, 299, 337, 345, 424, 531, 578, 601, 617, 681, 876, 925, 993, 1070, 1105, 1148, 1576, 3352, 3358], "permittivity_that_each_adds": [0.08, 0.09, 0.85, 0.08, 0.07, 0.41, 0.43, 0.64, 0.1, 0.17, 0.03, 0.06, 0.0, 0.01, 0.26, 0.09, 0.03, 0.02, 0.22, 0.0, 0.03, 0.08, 0.13, 0.15, 0.0, 0.01, 0.04], "other_optical_frequencies_cm-1": [59, 117, 131, 186, 225, 233, 240, 285, 340, 414, 504, 569, 609, 614, 677, 931, 958, 994, 1052, 1075, 1185, 1559, 3337, 3362], "highest_polar_longitudinal_frequency_cm-1": 3432}, "measured": ["Measured: refractive index 1.639 (at 589 nm, single value).", "Measured: refractive index 1.639."], "structure": {"cell": {"a": 6.897, "b": 7.704, "c": 7.446, "beta": 116.34}, "sites": [["Co", "4c", 0.25, 0.25, 0], ["H", "8f", 0.0856, 0.0388, 0.7045], ["S", "4e", 0, 0.408, 0.25], ["O", "4e", 0, 0.8866, 0.25], ["O", "8f", 0.0172, 0.2987, 0.0959], ["O", "8f", 0.1962, 0.4798, 0.8428]], "relaxed_in": "r²SCAN+U (U = 2.3 eV on Co)", "starting_structure": "a measured one from the Crystallography Open Database"}, "ground_state": {"method": "r²SCAN+U", "program": "dft", "energy_above_hull_meV_per_atom": 0, "magnetic_order": "antiferromagnetic"}, "notes_on_the_results": {"notes": ["Of the 4.08 that the ions add to the mean permittivity, 0.85 comes from the vibration at 164 cm⁻¹ (kinetic energy 49% Co and 42% O), 0.64 from that at 281 cm⁻¹ (55% O, 30% Co and 11% S) and 0.43 from that at 223 cm⁻¹ (73% Co and 26% O). The polar vibrations' mean frequency, weighted by what each adds and taken over inverse squares, is 230 cm⁻¹. That leaves out those under 109 cm⁻¹, which together add only 0.08.", "The lowest optical vibration's kinetic energy is 90% O, and the highest one's 92% H.", "The structure's symmetry forbids piezoelectricity.", "For comparison, the crystal was relaxed again and calculated wholly in PBEsol, with a U of 3.32 eV on Co. Its volume there is 0.6% smaller. Its gap on the k-mesh is then 3.04 eV. That gives a mean electronic permittivity of 3.03 and a static one of 6.87, with the lowest vibration at 67 cm⁻¹. That relaxation, and any run in PBEsol with phonons or Berry phases, count in this record's times, but not in its values."]}, "run_times": {"this_property": ["r²SCAN+U finite-difference Γ-point phonons with their ground state (36 atoms, 36 k-points, spin-polarised): 12 min on 16 vCPUs (AMD EPYC).", "r²SCAN+U single point with Berry-phase polarisation, 28 runs (36 atoms, 36 k-points, spin-polarised): 11 to 40 s each on 16 vCPUs (AMD EPYC), summing to 14 min.", "HSE06 single point (36 atoms, 8 k-points, spin-polarised): 7.5 min on 16 vCPUs (AMD EPYC).", "HSE06 DFPT permittivity and Born charges with their ground state (36 atoms, 8 k-points, further k-points of its own for the field's response, spin-polarised): 4.8 min on 32 vCPUs (AMD EPYC).", "PBEsol+U single point, 3 runs (36 atoms, spin-polarised): from 11 s (36 k-points) to 21 s (120 k-points) on 16 vCPUs (AMD EPYC), summing to 44 s.", "PBEsol+U search for the lowest filling of the orbitals (36 atoms, 8 k-points, spin-polarised, light settings): 2.1 min on 4 vCPUs (AMD EPYC).", "PBEsol+U relaxation (36 atoms, 36 k-points, spin-polarised, 7 steps): 18 s on 16 vCPUs (AMD EPYC).", "PBEsol+U single point with band energies, 2 runs (36 atoms, 120 k-points, spin-polarised): 31 s (bands at 74 k-points) and 31 s (bands at 39 k-points) on 16 vCPUs (AMD EPYC).", "PBEsol+U DFPT Γ-point phonons, permittivity and Born charges with their ground state (36 atoms, 36 k-points, spin-polarised): 44 min on 16 vCPUs (AMD EPYC).", "Together these used 24 vCPU-hours."]}}